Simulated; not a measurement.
{"formula": "Li2CdSiS4", "space_group": "I-4", "property": "effective masses", "method": {"name": "r²SCAN without spin–orbit coupling or phonons, as the bare bands' conductivity masses, averaged over each edge's carriers at 300 K", "program": "The DFT code and BoltzTraP2 26.3.1", "known_error": "In our tests against HSE06 with spin–orbit coupling, r²SCAN's mean masses were 8% off for the electrons of 12 semiconductors and 13% off for the holes of nine, which were mostly too light."}, "notes": ["A carrier's mass is the harmonic mean over directions.", "The distance to the next band is the least at one k-point, among the states within 0.1 eV of the edge.", "Coordinates of k are in the reciprocal axes of the conventional cell.", "The remaining notes are on the crystal's structure and ground state.", "The gap in r²SCAN is typically 20 to 30% too narrow, by our tests."], "caution": "The crystal's structure or ground state is in some doubt; see the notes after the results.", "values": {"electron_mass_mₑ": 0.4, "electron_masses_by_direction_mₑ": {"in the ab plane": 0.38, "along c": 0.45}, "electron_density_of_states_mass_mₑ": 0.39, "effective_density_of_conduction_states_at_300_K_per_cm3": 6.2e+18, "conduction_bottom_at": "Γ", "distance_to_the_next_conduction_band_eV": 0.22, "hole_mass_mₑ": 2.0, "hole_masses_by_direction_mₑ": {"in the ab plane": 2.3, "along c": 1.6}, "hole_density_of_states_mass_mₑ": 3.9, "effective_density_of_valence_states_at_300_K_per_cm3": 1.9e+20, "valence_top_at": "zone-boundary point k = (0.5, 0.5, 0)", "distance_to_the_next_valence_band_eV": 0.01}, "structure": {"cell": {"a": 5.622, "c": 10.554}, "sites": [["Li", "2a", 0, 0, 0], ["Li", "2c", 0, 0.5, 0.25], ["Cd", "2b", 0, 0, 0.5], ["Si", "2d", 0, 0.5, 0.75], ["S", "8g", 0.2122, 0.2675, 0.863]], "relaxed_in": "r²SCAN", "starting_structure": "a calculated one, made by putting other elements into a structure from the Materials Project or the Crystallography Open Database and relaxing it with the learned potential PET-OMat"}, "ground_state": {"method": "r²SCAN", "program": "dft", "energy_above_hull_meV_per_atom": 11, "magnetic_order": "none"}, "notes_on_the_results": {"notes": ["The remaining notes are on the crystal's structure and ground state.", "The crystal lies 11 meV per atom above another structure of this formula, one from Alexandria in space group Pmn2_1."]}, "run_times": {"this_property": ["r²SCAN single point with band energies, 2 runs (8 atoms, 4×4×4 k-mesh): 6 s (bands at 17 k-points) and 11 s (bands at 67 k-points) on 4 vCPUs (Intel Xeon).", "r²SCAN single point with band energies, 4 runs (8 atoms, 4×4×4 k-mesh): from 8 s (bands at 299 k-points) to 14 s (bands at 320 k-points) on 16 vCPUs (Intel Xeon), summing to 41 s.", "BoltzTraP2, band interpolation and Boltzmann transport (8 atoms, 5 bands, 613 irreducible k-points): 29 s on 4 vCPUs (AMD EPYC).", "Together these used 14 vCPU-minutes."]}}